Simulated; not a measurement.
{"formula": "TlSr2SbO6", "space_group": "P2_1/c", "property": "orbital make-up of the electronic states", "method": {"name": "r²SCAN, with Löwdin's projections of the states", "program": "our DFT code", "known_error": "In our tests on 61 crystals, our DFT code and VASP agreed within 0.05 eV on a centre and 1 point on a share nine times in ten, but another choice of orbitals often changes a share by 10 to 60% of itself, and typically moves a centre by 0.1 eV, or by 0.3 for an early metal's d and 0.7 for a metal's p."}, "notes": ["Our DFT code projects the states on free atoms' orbitals, made orthogonal by Löwdin's method, and our own script averages over energy, so counts and shares are approximate.", "A shell's centre is the mean energy of the middle 80% of its filled states, over all its element's atoms, and its marks are the means around their 10% and 90% points. Its count includes its share of the bonds, so a formally empty shell has one too.", "What a shell has below the lowest energy that is counted, as in the 2s bands of N, O and F, is left out, so its count can be short.", "Energies are from the valence-band top, and states are counted down to −12 eV, or −17 for Tl 6s and Sb 5s. A shell may have gaps between its marks, so its centre is a mean and needn't be a level. Weight in a distant band can pull a mark far out, and the centre too.", "The shares of the highest filled and the lowest empty state are means over any states that are degenerate with them. Those within 0.3 eV can differ, since a flatter band nearby can outweigh that state.", "The rest of the states lies in shells that aren't named, such as most elements' outer s, or in no orbital, as between the atoms. Most metals' empty p shells aren't projected on, so their neighbours' counts and shares take in part of that weight.", "The empty d shell of Sr is projected on for the shares, and not for the counts.", "The d shell of Sr is wide enough to take in part of the neighbours' states, so its weight in the filled states can be too high.", "These states are calculated without spin–orbit coupling, which would split Sb 5p and Tl 6p.", "The remaining notes are on the crystal's structure and ground state.", "The gap in r²SCAN is typically 20 to 30% too narrow, by our tests."], "values": {"filled_shells": {"Tl 6s": {"electrons_per_atom": 0.8, "centre_eV": -5.47, "lower_mark_eV": -8.4, "upper_mark_eV": -2.3}, "Tl 6p": {"electrons_per_atom": 0.7, "centre_eV": -2.86, "lower_mark_eV": -5.1, "upper_mark_eV": -1.3}, "Sb 5s": {"electrons_per_atom": 0.7, "centre_eV": -7.33, "lower_mark_eV": -9.6, "upper_mark_eV": -5.2}, "Sb 5p": {"electrons_per_atom": 1.1, "centre_eV": -3.9, "lower_mark_eV": -6.1, "upper_mark_eV": -2.3}, "O 2p": {"electrons_per_atom": 5.1, "centre_eV": -1.57, "lower_mark_eV": -4.7, "upper_mark_eV": -0.3}}, "shares_within_0.3_eV_of_the_valence_band_top_percent": {"O 2p": 94, "Sr 4d": 2, "the rest": 4}, "shares_within_0.3_eV_of_the_conduction_band_bottom_percent": {"O 2p": 41, "Tl 6s": 24, "Sb 5s": 10, "Sr 4d": 1, "the rest": 23}, "shares_of_the_highest_filled_state_percent": {"O 2p": 95, "Sr 4d": 1, "the rest": 3}, "shares_of_the_lowest_empty_state_percent": {"O 2p": 43, "Tl 6s": 21, "Sb 5s": 10, "the rest": 26}}, "structure": {"cell": {"a": 5.797, "b": 5.889, "c": 10.044, "beta": 125.16}, "sites": [["Tl", "2a", 0, 0, 0], ["Sr", "4e", 0.2595, 0.0427, 0.7496], ["Sb", "2d", 0.5, 0, 0.5], ["O", "4e", 0.1797, 0.0289, 0.2659], ["O", "4e", 0.2652, 0.6925, 0.0423], ["O", "4e", 0.3599, 0.2246, 0.0485]], "relaxed_in": "r²SCAN", "starting_structure": "a calculated one from the Alexandria database"}, "ground_state": {"method": "r²SCAN", "program": "our DFT code", "energy_above_hull_meV_per_atom": 0, "magnetic_order": "none"}, "run_times": {"this_property": ["Our DFT code, r²SCAN single point with density of states, 2 runs (20 atoms, 75 k-points, 700-point k-mesh for the density of states): 47 to 66 s each on 16 vCPUs (Intel Xeon).", "Of these, the runs added for the analysis of the shells (methods run: r²SCAN) used 13 vCPU-minutes.", "Of these, the runs added for the analysis of the band edges (methods run: r²SCAN) used 18 vCPU-minutes.", "A calculation may also rest on runs that weren't added for it."]}}